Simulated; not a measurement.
{"formula": "CePaO4", "space_group": "I4_1/amd", "property": "plasma frequency and Fermi velocity", "method": {"name": "r²SCAN", "program": "The DFT code and BoltzTraP2 26.3.1", "known_error": "In our tests on 28 metals, its plasma frequencies missed the measured ones by 13% in the median and were mostly too high, most of all in the magnets Fe and FeSn, at 1.7 and 2.6 times the measured."}, "notes": ["BoltzTraP2 interpolated the bands from 914 irreducible k-points. The sums over the Fermi surface are at 300 K, without spin–orbit coupling, averaged over magnetic domains. The plasma frequency is Drude's, unscreened. All electrons are taken to have one mean free path λ, which isn't calculated. Correlations that make electrons heavier are left out.", "In reality an actinide's 5f bands are much changed by spin–orbit coupling and by correlation, which are left out, so these figures are only a rough guide wherever those bands reach the Fermi level.", "These are the figures of the magnetic order that is given, and can change much with that order.", "Where Ce's 4f states lie at the Fermi level, their correlation can make the real velocity and plasma frequency far lower.", "The remaining notes are on the crystal's structure and ground state.", "Few compounds of Pa have been made, so a missing competing phase is likelier than usual.", "r²SCAN leaves the 4f electron of trivalent Ce at the Fermi level, which can make an insulator a metal. A partly filled 4f shell has several states in r²SCAN, and a calculation can end in one that is up to 0.1 eV per atom above the lowest.", "Without a U, r²SCAN can turn an insulating oxide or halide with moments into a metal.", "r²SCAN can give a metal moments that are too large, or that the real one lacks, and can choose the wrong order."], "caution": "The crystal's structure or ground state is in some doubt; see the notes after the results.", "values": {"plasma_frequency_eV": 0.44, "rms_fermi_velocity_1e5_m_per_s": 0.7, "resistivity_times_mean_free_path_1e-16_ohm_m2": 213, "lowest_plasma_frequency_eV": 0.39, "highest_plasma_frequency_eV": 0.52, "resistivity_times_mean_free_path_along_best_axis_1e-16_ohm_m2": 167, "resistivity_times_mean_free_path_along_worst_axis_1e-16_ohm_m2": 247, "spin_polarisation_of_current_percent": 97}, "structure": {"origin_choice": 2, "cell": {"a": 5.498, "c": 10.873}, "sites": [["Ce", "4a", 0, 0.75, 0.125], ["Pa", "4b", 0, 0.25, 0.375], ["O", "16f", 0.2676, 0, 0]], "relaxed_in": "r²SCAN", "starting_structure": "a calculated one from the Materials Project"}, "ground_state": {"method": "r²SCAN", "program": "dft", "energy_above_hull_meV_per_atom": 21, "magnetic_order": "ferromagnetic", "kind_of_order_is_decided_in_this_method": false}, "notes_on_the_results": {"notes": ["The plasma frequency is 0.39 eV in the ab plane and 0.52 along c, with a root mean square of 0.44.", "The resistivity times λ is 247 × 10⁻¹⁶ Ω m² in the ab plane and 167 along c, with a harmonic mean of 213.", "The mean plasma frequency is 0.44 eV for the majority spin and 0.06 eV for the minority spin, which add in squares. In these sums the two spins have 0.20 and 0.00 states per eV and atom. With one relaxation time, the current's spin polarisation is 97%, in favour of the majority spin.", "The remaining notes are on the crystal's structure and ground state.", "The crystal lies 21 meV per atom above another structure of this formula, one from Alexandria in space group R-3m.", "The magnetic order is undecided, since the lowest states are too close to rank with confidence.", "In its magnetic order, a distortion strains the crystal by up to 0.3%, which is averaged out in the structure that is given.", "Spin–orbit coupling takes the ground state's density of states at the Fermi level from 0.32 to 0.39 per eV per atom."]}, "run_times": {"this_property": ["r²SCAN single point with band energies, 5 runs (12 atoms, 576 k-points, spin-polarised): from 47 s (bands at 914 k-points) to 72 s (bands at 320 k-points) on 16 vCPUs, summing to 5.2 min.", "BoltzTraP2, band interpolation and Boltzmann transport, 3 runs (12 atoms, 11 bands): from 6 s (358 irreducible k-points) to 7 s (914 irreducible k-points) on 4 vCPUs (Intel Xeon), summing to 20 s.", "Together these used 85 vCPU-minutes."]}}